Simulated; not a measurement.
{"formula": "Ti4CoCu", "space_group": "P4/mmm", "property": "magnetic moments under pressure", "method": {"name": "r²SCAN, from cells of slightly less and more volume with the shape and atoms relaxed, at 0 K", "program": "dft", "known_error": "In our tests of r²SCAN on three strongly magnetic metals, the net moment's fall with pressure was within 12% of the measured one in two of them, but three times too small in YFe₂, and in 29 crystals whose d ln m/d ln V was 1 or more, another meta-GGA found no magnetic order in half, and typically differed by a factor of two in the rest."}, "notes": ["The remaining notes are on the crystal's structure and ground state.", "r²SCAN puts the magnetic metals Cr, Fe and Co too low in energy beside many of their compounds, so one that has been made can seem unstable, most of all where that element is among its competing phases.", "r²SCAN can give a metal moments that are too large, or that the real one lacks, and can choose the wrong order."], "caution": "The crystal's structure or ground state is in some doubt; see the notes after the results.", "values": {"log_moment_slope_with_log_volume": 2.21, "hydrostatic_bulk_modulus_GPa": 137}, "structure": {"cell": {"a": 2.961, "c": 10.139}, "sites": [["Ti", "2g", 0, 0, 0.3323], ["Ti", "2h", 0.5, 0.5, 0.1488], ["Co", "1a", 0, 0, 0], ["Cu", "1d", 0.5, 0.5, 0.5]], "relaxed_in": "r²SCAN", "starting_structure": "a calculated one from the Open Quantum Materials Database"}, "ground_state": {"method": "r²SCAN", "program": "dft", "energy_above_hull_meV_per_atom": 10, "magnetic_order": "ferromagnetic", "kind_of_order_is_decided_in_this_method": false}, "notes_on_the_results": {"notes": ["With 2% less and more volume (steps of 0.02 in ln V), and the shape and atoms relaxed, in the same magnetic order, the pressure changes by +2.85 and −2.62 GPa, which is a bulk modulus of 137 GPa. Each 1% of volume changes a by 0.30% and c by 0.39%.", "The integral of the spin density's size, which is 0.32 μB per atom, changes by −4.40% when squeezed and by +4.45% when stretched, so d ln m/d ln V is 2.21. The net moment changes by −0.003 and +0.003 μB per formula unit.", "The remaining notes are on the crystal's structure and ground state.", "The magnetic order is undecided, since the lowest states are too close to rank with confidence."]}, "run_times": {"this_property": ["r²SCAN relaxation in a fixed cell, 5 runs (6 atoms, 972 k-points, spin-polarised): from 7 s (1 step) to 12 s (3 steps) on 16 vCPUs (AMD EPYC), summing to 52 s."]}}